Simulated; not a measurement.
{"formula": "C4H4Li2O6", "space_group": "P2_1/c", "property": "electric field gradients and quadrupole couplings", "method": {"name": "r²SCAN+rVV10", "program": "dft", "known_error": "In our tests on 74 crystals, 83 quadrupole couplings of various elements lay typically 10% from the measured ones, and within 25% four times in five, though small ones can be far off."}, "notes": ["The gradients are for atoms at rest. Vzz is the tensor's principal value of largest size. A coupling is the size of eQVzz/h, for the isotope's tabulated quadrupole moment Q (Stone, IAEA, INDC(NDS)-0833, 2021). A site's number counts its element's sites in the structure's order.", "Our tests had no ²H. Where water or a CH₃, NH₃ or NH₄ group turns, a measured coupling is an average, and can be far smaller.", "The remaining notes are on the crystal's structure and ground state.", "The gap in r²SCAN+rVV10 is typically 20 to 30% too narrow, by our tests."], "caution": "Some of these results are doubtful; see the notes after them.", "values": {"sites": {"Li1": {"Vzz_1e21_V_per_m2": -0.093, "asymmetry": 0.82, "Vzz_axis": "at 37° to its shortest bond (to O)", "isotope": "7Li", "quadrupole_coupling_size_MHz": 0.09, "highest_NQR_line_MHz": 0.05}, "Li2": {"Vzz_1e21_V_per_m2": -0.039, "asymmetry": 0.87, "Vzz_axis": "at 74° to its shortest bond (to O)", "isotope": "7Li", "quadrupole_coupling_size_MHz": 0.037, "highest_NQR_line_MHz": 0.021}, "H1": {"Vzz_1e21_V_per_m2": 2.59, "asymmetry": 0.07, "isotope": "2H", "quadrupole_coupling_size_MHz": 0.179, "highest_NQR_line_MHz": 0.137}, "H2": {"Vzz_1e21_V_per_m2": 3.83, "asymmetry": 0.14, "isotope": "2H", "quadrupole_coupling_size_MHz": 0.265, "highest_NQR_line_MHz": 0.207}, "H3": {"Vzz_1e21_V_per_m2": 2.61, "asymmetry": 0.07, "isotope": "2H", "quadrupole_coupling_size_MHz": 0.18, "highest_NQR_line_MHz": 0.138}, "H4": {"Vzz_1e21_V_per_m2": 3.07, "asymmetry": 0.18, "isotope": "2H", "quadrupole_coupling_size_MHz": 0.212, "highest_NQR_line_MHz": 0.169}, "C1": {"Vzz_1e21_V_per_m2": 4.05, "asymmetry": 0.35}, "C2": {"Vzz_1e21_V_per_m2": 3.55, "asymmetry": 0.38}, "C3": {"Vzz_1e21_V_per_m2": 3.31, "asymmetry": 0.37}, "C4": {"Vzz_1e21_V_per_m2": 4.08, "asymmetry": 0.38}, "O1": {"Vzz_1e21_V_per_m2": -12.0, "asymmetry": 0.75, "isotope": "17O", "quadrupole_coupling_size_MHz": 7.4, "highest_NQR_line_MHz": 2.04}, "O2": {"Vzz_1e21_V_per_m2": -12.4, "asymmetry": 0.45, "isotope": "17O", "quadrupole_coupling_size_MHz": 7.68, "highest_NQR_line_MHz": 2.22}, "O3": {"Vzz_1e21_V_per_m2": -16.5, "asymmetry": 0.91, "isotope": "17O", "quadrupole_coupling_size_MHz": 10.2, "highest_NQR_line_MHz": 2.75}, "O4": {"Vzz_1e21_V_per_m2": 16.1, "asymmetry": 1.0, "isotope": "17O", "quadrupole_coupling_size_MHz": 10.0, "highest_NQR_line_MHz": 2.64}, "O5": {"Vzz_1e21_V_per_m2": -12.3, "asymmetry": 0.66, "isotope": "17O", "quadrupole_coupling_size_MHz": 7.61, "highest_NQR_line_MHz": 2.13}, "O6": {"Vzz_1e21_V_per_m2": -12.6, "asymmetry": 0.62, "isotope": "17O", "quadrupole_coupling_size_MHz": 7.79, "highest_NQR_line_MHz": 2.19}}}, "structure": {"cell": {"a": 12.058, "b": 4.973, "c": 9.207, "beta": 90.51}, "sites": [["Li", "4e", 0.0541, 0.0633, 0.3029], ["Li", "4e", 0.427, 0.692, 0.2565], ["H", "4e", 0.15, 0.2178, 0.5498], ["H", "4e", 0.1633, 0.7456, 0.651], ["H", "4e", 0.3, 0.2253, 0.8842], ["H", "4e", 0.338, 0.6971, 1.0014], ["C", "4e", 0.1067, 0.5711, 0.4241], ["C", "4e", 0.1794, 0.0766, 0.0344], ["C", "4e", 0.2987, 0.0854, 0.9759], ["C", "4e", 0.3729, 0.1983, 0.0969], ["O", "4e", 0.079, 0.0517, 0.8088], ["O", "4e", 0.0812, 0.6922, 0.9544], ["O", "4e", 0.1761, 0.5557, 0.671], ["O", "4e", 0.3325, 0.6673, 0.4233], ["O", "4e", 0.3659, 0.0524, 0.6194], ["O", "4e", 0.4332, 0.0416, 0.1697]], "relaxed_in": "r²SCAN+rVV10", "starting_structure": "a measured one from the Crystallography Open Database"}, "ground_state": {"method": "r²SCAN+rVV10", "program": "dft", "energy_above_hull_meV_per_atom": 128, "magnetic_order": "none"}, "notes_on_the_results": {"notes": ["Where the asymmetry is near 1, Vzz's sign and axis say little."]}, "run_times": {"this_property": ["r²SCAN+rVV10 single point with electric field gradients (64 atoms, 72 k-points): 27 s on 16 vCPUs (Intel Xeon)."]}}